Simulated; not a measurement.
{"property": "XPS core-level shifts at a defect", "host": "monoclinic HfO₂", "formula": "HfO2", "space_group": "P2_1/c", "defect": "Pb on a site of Hf", "symbol": "Pb_Hf(-2)", "charge": -2, "series": ["Core-level shifts of Pb in monoclinic HfO₂", "Core-level shifts of the host's atoms around a guest on a site of Hf in monoclinic HfO₂"], "method": "Every value is calculated by DFT, and not measured, in the plane-wave PAW program VASP 6.6.1. The cell has 144 sites, on a lattice from r²SCAN in our DFT code, with one mean-value k-point, a cutoff of 410 eV and the PAW files Hf_sv_GW, O and Pb_d. The start is the lowest state of this charge in an earlier search of many sites, shapes and spins, in r²SCAN and HSE06. Its relaxation is in the meta-GGA r²SCAN, as a closed shell. That state's bonds, charges and core levels are used to choose at most three atoms, within 5.5 Å of the defect. On that structure, r²SCAN, the screened hybrid HSE06 and the GGA PBEsol give each one's binding energy as the difference of two total energies (ΔSCF), without and with a whole core hole. Its electron leaves the cell, the valence electrons relax, and the atoms and the other core electrons are held. The hole has no spin, and there is no spin–orbit coupling. Such an energy holds a constant of the PAW file, so only its shift is given, from a reference in the same supercell. Our own code aligns each cell with the perfect one by its far atoms' core levels, and takes out the potential of a charged defect's images, as Kumagai and Oba's point charges (Phys. Rev. B 89, 195205) in the crystal's calculated static permittivity. Bader charges are from critic2, with the smooth valence density summed in the whole density's basins, so they can differ from all-electron ones. The warm-ups start from neutral atoms' density, which in a charged cell draws a harmless warning from VASP's mixer (BRMIX).", "definitions": "A positive shift is to a higher binding energy. It's that between two peaks of one sample, with one Fermi level, in the limit of few defects. A defect that moves the Fermi level also moves all the peaks together, which isn't counted. A charged defect's own potential is counted, with no screening by free carriers or by a nearby defect of the other sign. The initial-state part is from the Kohn–Sham core level in the ground state, and the screening part is the rest, which is negative where the electrons screen the hole better than at the reference. The final state is the one that an SCF with a closed shell reached, and there are no satellites, widths or intensities. Few atoms lie beside a dilute defect, so a shift doesn't show that its peak could be seen. A small v is a vacancy.", "lab_check": "This method missed its lab check, whose mark was a mean miss of 25%. On 36 shifts of a host's atom with one or two known bonds changed, r²SCAN's mean miss was 0.63 eV, or 56% of the measured shifts' mean size (59% in HSE06 and 52% in PBEsol). Of the 34 that were measured at 0.3 eV or more, it gave 33 the right sign and 1 almost no shift, but it gave the smaller shift of Si–H in silicon the wrong sign. All are lines of O, C, Si, Ge or As, so no metal's line was checked, and none was measured at a lone defect in a bulk crystal. They are of the same bond at a surface, at an interface or in a film, where its strain, screening and charge differ. Our shift was too large in 13 of the 14 where our defect was charged (mostly O–H), and too small in 15 of the 22 where it was neutral. On 6 shifts between two forms of a guest, mostly in heavily doped or implanted samples, r²SCAN's mean miss was 2.55 eV (89%), with every sign right. Most of that miss is from two shifts in SiO₂ between forms of opposite charge, which it made about 2.5 times too large.", "known_error": "In our tests in r²SCAN, a cell about twice as large moved 35 shifts at 16 charged defects by a mean 0.02 eV (1.5% of their mean size) and at most 0.08, and 12 shifts at 6 neutral ones by a mean 0.04 eV (6%) and at most 0.15, at a deep defect in silicon. A cutoff of 600 eV with harder PAW files for the light elements moved 20 shifts by a mean 0.01 eV (0.7%). Like atoms' core levels in the perfect cells differ by up to 0.04 eV, and mostly by under 0.01, so a shift of under 0.1 eV means little. Searching 47 defects again, with three times the random moves, found a state that was over 0.1 eV lower at 5 of their 154 stable charges (3%), all in oxides.", "notes": ["Pb's PAW file holds its 5s and 5p shells frozen. It wasn't tested, but in our tests on gas molecules such files made W's and Pt's 4f shifts 31 and 4% larger than all-electron ΔSCF's in PySCF.", "In our tests on a few gas molecules, this PAW file for Hf, with its frozen core, made Hf 4f shifts from the HfO₂ molecule's line about 0.3 eV (19%) larger than all-electron ΔSCF's in PySCF."], "lines": [{"line": "Pb 4f", "atom": "Pb1", "which": "the defect's own Pb", "neighbours_in_r²SCAN": "7 O at 2.25 to 2.55 Å", "Bader_charge_in_r²SCAN_e": 1.43, "against": "the line of Pb_Hf(0) in the same crystal", "shift_eV": {"r²SCAN": -1.77, "HSE06": -2.01, "PBEsol": -1.66}, "agreement_between_methods": "The three methods agree on the sign. They span 0.35 eV, or 19% of their mean size.", "parts_in_r²SCAN_eV": {"initial_state": -2.01, "screening": 0.24}, "alignment_and_images_included_in_r²SCAN_eV": -0.35, "reference_sites_in_r²SCAN": [{"neighbours": "7 O at 2.11 to 2.36 Å", "Bader_charge_e": 2.2}]}, {"line": "O 1s", "atom": "O3", "which": "the O whose bonds the defect changes most, or one of several such, which is on or near a site of its own, 2.3 Å from the nearest part of the defect", "neighbours_in_r²SCAN": "2 Hf at 1.95 to 2.05 Å and 1 Pb at 2.27 Å", "Bader_charge_in_r²SCAN_e": -1.26, "against": "the line of O on the same kind of site in the perfect crystal", "shift_eV": {"r²SCAN": -1.01, "HSE06": -1.04, "PBEsol": -0.95}, "shift_from_the_mean_line_of_all_its_sites_eV": {"r²SCAN": -1.25, "HSE06": -1.3, "PBEsol": -1.19}, "agreement_between_methods": "The three methods agree on the sign. They span 0.09 eV, or 9% of their mean size.", "parts_in_r²SCAN_eV": {"initial_state": -0.86, "screening": -0.15}, "alignment_and_images_included_in_r²SCAN_eV": -0.31, "reference_sites_in_r²SCAN": [{"share": 0.5, "neighbours": "4 Hf at 2.14 to 2.25 Å", "Bader_charge_e": -1.35, "shift_from_the_mean_eV": 0.24}, {"is_this_atom's": true, "share": 0.5, "neighbours": "3 Hf at 2.04 to 2.14 Å", "Bader_charge_e": -1.29, "shift_from_the_mean_eV": -0.24}]}, {"line": "Hf 4f", "atom": "Hf17", "which": "of the Hf at and around the defect, the one with the largest initial-state shift, which is on or near a site of its own, 4.0 Å from the nearest part of the defect", "neighbours_in_r²SCAN": "7 O at 1.95 to 2.26 Å", "Bader_charge_in_r²SCAN_e": 2.62, "against": "the line of Hf in the perfect crystal", "shift_eV": {"r²SCAN": -0.62, "HSE06": -0.62, "PBEsol": -0.6}, "agreement_between_methods": "The three methods agree on the sign. They span 0.02 eV, or 3% of their mean size.", "parts_in_r²SCAN_eV": {"initial_state": -0.55, "screening": -0.07}, "alignment_and_images_included_in_r²SCAN_eV": -0.29, "reference_sites_in_r²SCAN": [{"neighbours": "7 O at 2.04 to 2.25 Å", "Bader_charge_e": 2.65}]}], "structure_in_r²SCAN": {"shape": "One Pb lies on a 7-fold site of Hf, with 7 O at 2.25 to 2.55 Å.", "largest_force_eV_per_Å": 0.03, "triplet_above_the_closed_shell_at_this_structure_and_k_point_eV": 3.22, "nearest_and_most_shifted_atoms": {"columns": "atom, x, y and z (Å from the defect's middle), Bader charge (e), and initial-state shift (eV; Hf 4f, O 1s and Pb 4f) from its own site in the perfect crystal, or for one of the defect's own atoms from its reference", "rows": ["Pb1 0.000 0.000 0.000 +1.43 -2.01", "O2 1.981 0.999 0.361 -1.27 -0.69", "O3 1.133 -1.828 -0.728 -1.26 -0.86", "O4 -0.866 1.577 -1.591 -1.32 -0.74", "O5 0.746 -0.755 2.160 -1.27 -0.69", "O6 -1.339 1.647 1.320 -1.32 -0.65", "O7 -1.817 -1.329 1.168 -1.33 -0.82", "O8 -1.318 -1.256 -1.784 -1.34 -0.83", "Hf9 2.428 0.351 2.241 +2.62 -0.54", "Hf10 -2.318 2.523 -0.415 +2.64 -0.36", "Hf11 0.385 -2.263 -2.587 +2.64 -0.51", "Hf12 -2.245 -2.645 -0.402 +2.65 -0.39", "Hf13 -0.510 -2.225 2.660 +2.62 -0.50", "Hf14 -2.716 0.344 2.215 +2.65 -0.44", "Hf15 -1.857 0.348 -3.035 +2.64 -0.41", "O16 -3.473 0.981 0.300 -1.29 -0.43", "Hf17 2.857 -2.701 -0.430 +2.62 -0.55", "O18 4.156 1.483 1.267 -1.35 -0.67"]}, "references": {"Pb_Hf(0)": "One Pb lies on a 7-fold site of Hf, with 7 O at 2.11 to 2.36 Å."}, "primitive_cell_Å": ["5.1136 0.0000 -0.0068", "0.0000 5.1816 0.0000", "-0.8647 0.0000 5.2237"], "supercell_matrix": [[-1, 2, -1], [1, 2, 1], [2, -1, -1]], "nearest_image_Å": 12.4}, "run_times": ["r²SCAN relaxation in VASP, with core levels and a triplet's single point, 2 runs (144 atoms): 1,083 to 1,213 s each on 16 vCPUs (AMD EPYC).", "r²SCAN relaxation of the perfect cell in VASP, with core levels and Bader charges (144 atoms): 341 s on 16 vCPUs (AMD EPYC).", "r²SCAN single point in VASP, and its Bader charges in critic2, 3 runs (144 atoms): 264 to 274 s each on 16 vCPUs (AMD EPYC, Intel Xeon).", "r²SCAN single points without a core hole and with each, in VASP, from a semilocal warm-up, 4 runs (144 atoms): 499 to 975 s each on 16 vCPUs (AMD EPYC).", "HSE06 single point without a core hole, in VASP, from a semilocal warm-up, 3 runs (144 atoms): 1,096 to 1,725 s each on 16 vCPUs (AMD EPYC, Intel Xeon).", "HSE06 single point with a core hole, in VASP, from a semilocal warm-up, 7 runs (144 atoms): 1,254 to 1,977 s each on 16 vCPUs (AMD EPYC, Intel Xeon).", "PBEsol single points without a core hole and with each, in VASP, from a semilocal warm-up, 4 runs (144 atoms): 370 to 694 s each on 16 vCPUs (AMD EPYC).", "PBEsol single point without a core hole, in VASP, from a semilocal warm-up (144 atoms): 222 s on 16 vCPUs (AMD EPYC)."]}